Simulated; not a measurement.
{"formula": "Pd8Cu2Ag", "space_group": "C2/m", "property": "orbital make-up of the electronic states", "method": {"name": "r²SCAN, with Löwdin's projections of the states", "program": "our DFT code", "known_error": "In our tests on 61 crystals, our DFT code and VASP agreed within 0.05 eV on a centre and 1 point on a share nine times in ten, but another choice of orbitals often changes a share by 10 to 60% of itself, and typically moves a centre by 0.1 eV, or by 0.3 for an early metal's d and 0.7 for a metal's p."}, "notes": ["Our DFT code projects the states on free atoms' orbitals, made orthogonal by Löwdin's method, and our own script averages over energy, so counts and shares are approximate.", "A shell's centre is the mean energy of the middle 80% of its filled states, over all its element's atoms, and its marks are the means around their 10% and 90% points. Its count includes its share of the bonds, so a formally empty shell has one too.", "Energies are from the Fermi level, and states are counted down to −12 eV. A shell may have gaps between its marks, so its centre is a mean and needn't be a level. Weight in a distant band can pull a mark far out, and the centre too.", "Densities of states are of both spins, and are converged to about 5%, except beside narrow peaks and in dips. Those at the Fermi level are averaged over about 0.1 eV, so beside a steep edge they take in its tail.", "The rest of the states lies in shells that aren't named, such as most elements' outer s, or in no orbital, as between the atoms. Most metals' empty p shells aren't projected on, so their neighbours' counts and shares take in part of that weight."], "caution": "The crystal's structure or ground state is in some doubt; see the notes after the results.", "structure": {"cell": {"a": 13.965, "b": 3.843, "c": 6.219, "beta": 106.42}, "sites": [["Pd", "4i", 0.097, 0, 0.4615], ["Pd", "4i", 0.184, 0, 0.9137], ["Pd", "4i", 0.3573, 0, 0.8001], ["Pd", "4i", 0.4508, 0, 0.2745], ["Cu", "4i", 0.2719, 0, 0.3638], ["Ag", "2a", 0, 0, 0]], "relaxed_in": "r²SCAN", "starting_structure": "a calculated one from the Alexandria database"}, "values": {"filled_shells": {"Pd 4d": {"electrons_per_atom": 9.3, "centre_eV": -2.42, "lower_mark_eV": -4.5, "upper_mark_eV": -0.5}, "Cu 3d": {"electrons_per_atom": 9.8, "centre_eV": -1.95, "lower_mark_eV": -3.6, "upper_mark_eV": -0.7}, "Ag 4d": {"electrons_per_atom": 9.8, "centre_eV": -4.24, "lower_mark_eV": -5.2, "upper_mark_eV": -1.9}}, "states_at_the_fermi_level_per_eV_per_atom": 1.11, "mean_states_per_eV_per_atom_in_ranges_from_the_fermi_level": {"−1.5 to 0 eV": 1.97, "−0.3 to 0 eV": 1.61, "0 to 0.3 eV": 0.73, "0 to 1.5 eV": 0.34}, "shares_at_the_fermi_level_percent": {"Pd 4d": 84, "Cu 3d": 6, "Ag 4d": 1, "the rest": 8}, "states_at_the_fermi_level_per_eV_per_atom_of_its_element": {"Pd 4d": 1.28, "Cu 3d": 0.38, "Ag 4d": 0.15}}, "ground_state": {"method": "r²SCAN", "program": "our DFT code", "energy_above_hull_meV_per_atom": 15, "magnetic_order": "ferromagnetic", "kind_of_order_is_decided_in_this_method": false}, "notes_on_the_results": {"notes": ["Within 1.5 eV of the Fermi level the density of states, per eV and atom and averaged over about 0.1 eV, is highest (2.29) at −1.30 eV. Within 1.5 eV of the Fermi level it is lowest (0.22) at +0.60 eV.", "The remaining notes are on the crystal's structure and ground state.", "The magnetic order is undecided, since the lowest states are too close to rank with confidence. DFT often gives a metal weak moments that the real one lacks, so this one's may not be real."]}, "run_times": {"this_property": ["Our DFT code, r²SCAN single point with density of states (11 atoms, 600 k-points, 3,564-point k-mesh for the density of states, spin-polarised): 4.8 min on 16 vCPUs (AMD EPYC)."]}}